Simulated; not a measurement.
{"reaction": "[Ti(OH)₄(H₂O)₂] + HF ⇌ [TiF(OH)₃(H₂O)₂] + H₂O", "what": "Exchange of hydroxide, oxide or water for HF, to give Ti(IV) with 1 × fluoride, at a net charge of 0", "ligand": {"name": "fluoride", "as_a_neutral_molecule": "HF", "SMILES_without_its_movable_protons,_and_with_its_donors_numbered": "[F-:1]"}, "about": "An equilibrium in water at 25 °C and infinite dilution, of the sort that decides what wet etches, cleans and polishes dissolve and keep in solution. A complex here has one central atom, and is given in its lowest form found, with whatever number of bound waters that has. Ions and ligands are crossed to fill series, so many of these species would really precipitate, polymerise or react further, or form too slowly to be seen, and none of that is considered.", "series": ["Exchange of hydroxide, oxide or water for HF, to give M(IV) with 1 × fluoride, at a net charge of 0", "Exchange of hydroxide, oxide or water for L, with a charge of 0, to give Ti(IV) with 1 × L, at a net charge of 0", "Exchange of hydroxide, oxide or water for HF, to give Ti(IV) with n × fluoride, at a net charge of 0", "Exchange of hydroxide, oxide or water for HF, to give Ti(IV) with 1 × fluoride, at a net charge of q"], "method": {"solvent": "There are two models of the water, both inside a continuum. The fuller one gives each solute 12 explicit outer waters, beyond any that are bound to its centre. The other has no outer waters. The continuum has no hydrogen bonds, and hydrates small or highly charged ions too weakly, so without outer waters a reaction that neutralises charge is often too favourable by many powers of ten.", "structures": "The learned potential OrbMol-v2, with a cheap continuum and corrections from DFT, searched the number of bound waters, the donors, the protons' places, the shape and the conformation. The lowest forms were then relaxed in B3LYP-D4 by PySCF, in C-PCM water with SMD's radii, with def2-SVP on H to F, def2-TZVP on heavier atoms (less the main groups' f functions), and diffuse functions on N, chalcogens and halogens. They were ranked by their free energy in ωB97M-V, the main method, less 8 kJ/mol for each bound water, which is our estimate of its gain from outer waters. The lowest was given outer waters, as were any close second and any likely form with one or two more bound waters, which may last only among outer ones. The lowest of those was then taken, by that method and the potential's vibrations, or by DFT's own where those were in doubt. It's used in every method. The model with no outer waters uses the form from which that cluster was begun, which needn't be its own lowest. Except under its clusters, a species is described below as it is with no outer waters.", "outer_waters": "The learned potential searched about 250 arrangements of the outer waters on that form, and B3LYP-D4 relaxed the whole of the likeliest cluster in which the solute keeps its protons and ligands. Its vibrations are from one-sided differences of DFT's forces, less the potential's estimate of their anharmonic error. A solute X has the chemical potential of X(H₂O)₁₂, less that of (H₂O)₁₂ at a twelfth of the liquid's concentration. One minimum so stands for the liquid's many arrangements. Bound waters may come off as it relaxes, which leaves more than 12 outer ones, and those further ones are subtracted at water's own chemical potential. The solute's conformation isn't searched again among the waters, so it may keep an inner hydrogen bond that they would really open. A free ligand, or an ion with only water's ligands, usually has the mean of two or three independent searches. Any CCSD(T) value with outer waters is ωB97M-V's, plus what CCSD(T) changes in the reaction without them, in which each proton is for this counted as H₃O⁺ less H₂O. There is none if a species has another form among the waters.", "free_energies": "All methods share the terms for nuclear motion: a rigid rotor with B3LYP-D4's unscaled harmonic vibrations, from differences of its forces, with Grimme's free-rotor entropy for modes under about 100 cm⁻¹. Small imaginary wavenumbers, which waters' nearly free turns often give, count as real. The terms include the spin's multiplicity and the symmetry number, which for a complex and its clusters is that of its donors on the nearest ideal polyhedron, halved if it's chiral and its ligand isn't. A linear complex has the whole molecule's, if that is larger. Other forms, conformers and orbital degeneracy aren't counted. Solutes are at 1 mol/L, and water is the pure liquid.", "stand_ins": "So it searched again, with a closed-shell element standing in for the centre, for the outer waters of [Ti(OH)₄(H₂O)₂], and for the outer waters of [TiF(OH)₃(H₂O)₂]. DFT relaxed both results with the real element, and the second was taken if it was clearly lower or a new form.", "energies": "Final energies are single points by PySCF, in the def2-TZVPD basis with density fitting, in SMD's continuum of water at 25 °C, with SMD18's radii for Br and I and at least 2 Å for each metal. Elements past Kr have def2's scalar-relativistic core potentials, and there is no other relativity, no spin–orbit coupling and no counterpoise correction. The second continuum is C-PCM, with 1.2 times the van der Waals radii (1.32 Å for H, and at least 2.4 Å for metals) and no surface tensions. The values in a vacuum are on the same structures. There most ions with two or more negative charges don't bind their last electrons, which only the basis holds in. CCSD(T) is a composite estimate of its basis limit in a vacuum, with ωB97M-V's solvation energy added: Hartree–Fock in quadruple zeta, MP2's correlation extrapolated from triple and quadruple zeta (both by PySCF), and Psi4's DLPNO-CCSD(T) less its local MP2 in triple zeta, with its normal cut-offs, but for a tight one on pairs and looser ones on triples. The bases are jun-cc-pV(n+d)Z for H, B to F and Al to Cl, cc-pwCVnZ for the d block, and aug-cc-pwCVnZ less its highest diffuse shell for the heavier p block, with core potentials from Cu on. The d block's outer cores and the heavier p block's d shells are correlated, and other cores are frozen. On 14 small reactions of ours, the local approximation was 0.014 eV (0.6% of their mean size) from canonical CCSD(T) on average, and at most 0.04 eV (3%), and bound every complex a little too weakly. The local approximation can err more for a metal's oxo ions than for other species. On seven such reactions it was within 0.04 eV of canonical CCSD(T) for four, and off by 1.0, 2.2 and 2.3 powers of ten for the rest, the last being for HMnO₄'s pKa with no outer waters, which it puts at −2.0 against the canonical −4.3 (about 50% off).", "water": "With outer waters, a water molecule's chemical potential is the step from (H₂O)₁₂ to (H₂O)₁₃, by the means of about 16 searches of each. Without them, it's that of one molecule in the continuum, at 55.34 mol/L.", "properties": "Charges, spins and Wiberg's bond orders are of ωB97M-V's orbitals in SMD, in intrinsic atomic orbitals that are built on the free atoms' Hartree–Fock orbitals. The frontier levels are that calculation's too, where the lowest empty one is often a diffuse state, and the dipole is about the centre of mass.", "tests": "Of 464 species that were searched again with twice the starts, 13 came out over 14 kJ/mol lower with outer waters, which is 2.5 powers of ten in a constant, and 13 as much higher. The largest fall was 25 kJ/mol. Of 925 searches of outer waters on ions that had several, 1 ended over 25 kJ/mol above their middle one, or the lower of two. Such a stray is left out, but wouldn't be noticed in a complex with a ligand, which nearly always has only one. In 189 reactions with no outer waters, ωB97M-V/def2-QZVPPD was 2.9 kJ/mol from the main method on average (4.2% of their free energies' mean size). In 189 reactions with no outer waters, ωB97M-V by Psi4 was 0.9 kJ/mol from the main method on average (1.3% of their free energies' mean size).", "runs": "The runs below include those on rival forms, whose warnings needn't apply to the forms that are used."}, "results": [{"model": "with 12 outer waters", "equation": "[Ti(OH)₄(H₂O)₂] + HF ⇌ [TiF(OH)₃(H₂O)₂] + H₂O", "known_error": "We found too few measured constants of this sort to check it. As a rough guide, this is the check of our binding constants. Against 553 binding constants that were measured, or follow from measured constants, ωB97M-V's values with 12 outer waters were 2.5 powers of ten off on average (50% of their mean size), with a mean error of +1.8.", "scatter": "Independent searches of one solute's outer waters scatter by about 6 kJ/mol, which here is a standard deviation of about 1.4 in the value.", "log₁₀ K of exchange": {"ωB97M-V": 7.6, "PBE0-D3(BJ)": 7.0, "r²SCAN-D4": 6.6, "CCSD(T)": 7.3}, "agreement": "The 4 methods agree in sign, and span 1.0, or 13% of ωB97M-V's value. They share the structures and the model of the water, whose errors aren't in that spread."}, {"model": "with no outer waters", "equation": "[Ti(OH)₄(H₂O)₂] + HF ⇌ [TiF(OH)₃(H₂O)₂] + H₂O", "known_error": "We found too few measured constants of this sort to check it. As a rough guide, this is the check of our binding constants. Against 553 binding constants that were measured, or follow from measured constants, ωB97M-V's values with no outer waters were 9.3 powers of ten off on average (185% of their mean size), with a mean error of +9.3.", "log₁₀ K of exchange": {"ωB97M-V": 11.6, "PBE0-D3(BJ)": 11.3, "r²SCAN-D4": 11.8, "LC-ωPBE-D3(BJ)": 12.0, "CCSD(T)": 11.3}, "agreement": "The 5 methods agree in sign, and span 0.7, or 6% of ωB97M-V's value. They share the structures and the model of the water, whose errors aren't in that spread.", "in_another_continuum": {"ωB97M-V in C-PCM": 11.8}}], "free_energy's_parts_kJ_per_mol": {"ωB97M-V energy in a vacuum": -87.4, "ωB97M-V SMD solvation": 13.3, "B3LYP-D4 nuclear motion, with spin and symmetry": 7.8, "total with no outer waters": -66.3, "ωB97M-V change to the model with outer waters": 23.0, "total with 12 outer waters": -43.3}, "species": [{"species": "[Ti(OH)₄(H₂O)₂]", "spin": "singlet", "coordination_number": 6, "shape": "distorted octahedral", "opposite_each_other": ["H₂O and OH", "H₂O and OH", "OH and OH"], "bonds_to_the_centre": [{"donor": "OH", "B3LYP-D4_lengths_Å": [1.843, 1.851, 1.873, 1.9], "ωB97M-V_bond_orders": [0.96, 0.92, 0.86, 0.77]}, {"donor": "H₂O", "B3LYP-D4_lengths_Å": [2.32, 2.424], "ωB97M-V_bond_orders": [0.22, 0.17]}], "ωB97M-V_charges_e": {"Ti": 1.49, "OH, on average": -0.43, "H₂O, on average": 0.12}, "most_positive_proton": {"on": "O", "ωB97M-V_charge_e": 0.427, "B3LYP-D4_bond_length_Å": 0.97}, "ωB97M-V_levels_eV": {"highest filled": -10.737, "lowest empty": 0.595}, "ωB97M-V_dipole_D": 10.85, "ωB97M-V_SMD_solvation_energy_kJ_per_mol": -156.3, "CCSD_T1_diagnostic": 0.0224, "B3LYP-D4_zero_point_energy_kJ_per_mol": 260.5, "symmetry_number": 2, "searched": {"relaxations by the learned potential": 264, "constitutions ranked by DFT": 17, "forms that DFT began to relax": 7}, "other_forms": [{"form": "[Ti(OH)₄]", "spin": "singlet", "shape": "tetrahedral", "donors": {"OH": 4}, "free_energy_above_it_with_no_outer_waters_kJ_per_mol": {"ωB97M-V": -23.2, "PBE0-D3(BJ)": -31.7, "r²SCAN-D4": -17.3, "LC-ωPBE-D3(BJ)": -33.4}}, {"form": "[Ti(OH)₄(H₂O)]", "spin": "singlet", "shape": "trigonal bipyramidal", "donors": {"OH": 4, "H₂O": 1}, "free_energy_above_it_with_no_outer_waters_kJ_per_mol": {"ωB97M-V": -15.1, "PBE0-D3(BJ)": -18.9, "r²SCAN-D4": -11.7, "LC-ωPBE-D3(BJ)": -19.8}}], "forms_compared_with_outer_waters": {"about": "Each is from its own search, and as DFT left it. Their free energies are by ωB97M-V and the learned potential's vibrations, and are unsure by about 10 kJ/mol. ", "forms": [{"form": "[Ti(OH)₄(H₂O)₂]", "spin": "singlet", "shape": "octahedral", "donors": {"OH": 4, "H₂O": 2}, "free_energy_kJ_per_mol": 0}, {"form": "[Ti(OH)₄(H₂O)]", "spin": "singlet", "shape": "trigonal bipyramidal", "donors": {"OH": 4, "H₂O": 1}, "free_energy_kJ_per_mol": 0}, {"form": "[Ti(OH)₄]", "spin": "singlet", "shape": "tetrahedral", "donors": {"OH": 4}, "free_energy_kJ_per_mol": 4}]}, "its_clusters_with_outer_waters": [{"hydrogen_bonds_given_to_the_outer_waters": 8, "hydrogen_bonds_taken_from_them": 6, "ωB97M-V_charge_on_them_e": 0.03, "B3LYP-D4_bonds_to_the_centre_Å": {"OH": [1.845, 1.846, 1.859, 1.969], "H₂O": [2.232, 2.536]}, "ωB97M-V_chemical_potential_less_that_with_no_outer_waters_kJ_per_mol": 7.1}, {"hydrogen_bonds_given_to_the_outer_waters": 6, "hydrogen_bonds_taken_from_them": 6, "ωB97M-V_charge_on_them_e": 0.01, "B3LYP-D4_bonds_to_the_centre_Å": {"OH": [1.823, 1.834, 1.872, 1.958], "H₂O": [2.372, 2.415]}, "ωB97M-V_chemical_potential_less_that_with_no_outer_waters_kJ_per_mol": -1.8}]}, {"species": "HF", "spin": "singlet", "most_positive_proton": {"on": "F", "ωB97M-V_charge_e": 0.511, "B3LYP-D4_bond_length_Å": 0.936}, "ωB97M-V_most_negative_donor's_charge_e": -0.51, "ωB97M-V_levels_eV": {"highest filled": -14.327, "lowest empty": 2.126}, "ωB97M-V_dipole_D": 2.17, "ωB97M-V_SMD_solvation_energy_kJ_per_mol": -17.9, "CCSD_T1_diagnostic": 0.01, "B3LYP-D4_zero_point_energy_kJ_per_mol": 23.4, "symmetry_number": 1, "searched": {"relaxations by the learned potential": 88, "constitutions ranked by DFT": 1, "forms that DFT began to relax": 1}, "its_clusters_with_outer_waters": [{"hydrogen_bonds_given_to_the_outer_waters": 1, "hydrogen_bonds_taken_from_them": 2, "ωB97M-V_charge_on_them_e": 0.17, "ωB97M-V_chemical_potential_less_that_with_no_outer_waters_kJ_per_mol": -12.1}, {"hydrogen_bonds_given_to_the_outer_waters": 1, "hydrogen_bonds_taken_from_them": 1, "ωB97M-V_charge_on_them_e": 0.16, "ωB97M-V_chemical_potential_less_that_with_no_outer_waters_kJ_per_mol": -9.1}, {"hydrogen_bonds_given_to_the_outer_waters": 1, "hydrogen_bonds_taken_from_them": 2, "ωB97M-V_charge_on_them_e": 0.17, "ωB97M-V_chemical_potential_less_that_with_no_outer_waters_kJ_per_mol": -8.6}]}, {"species": "[TiF(OH)₃(H₂O)₂]", "spin": "singlet", "coordination_number": 6, "shape": "distorted octahedral", "opposite_each_other": ["F and OH", "H₂O and OH", "H₂O and OH"], "bonds_to_the_centre": [{"donor": "F", "B3LYP-D4_lengths_Å": [1.873], "ωB97M-V_bond_orders": [0.64]}, {"donor": "OH", "B3LYP-D4_lengths_Å": [1.831, 1.835, 1.875], "ωB97M-V_bond_orders": [0.99, 0.97, 0.83]}, {"donor": "H₂O", "B3LYP-D4_lengths_Å": [2.28, 2.376], "ωB97M-V_bond_orders": [0.24, 0.19]}], "ωB97M-V_charges_e": {"Ti": 1.53, "F": -0.58, "H₂O, on average": 0.13, "OH, on average": -0.4}, "most_positive_proton": {"on": "O", "ωB97M-V_charge_e": 0.431, "B3LYP-D4_bond_length_Å": 0.971}, "ωB97M-V_levels_eV": {"highest filled": -11.043, "lowest empty": 0.567}, "ωB97M-V_dipole_D": 9.76, "ωB97M-V_SMD_solvation_energy_kJ_per_mol": -130.2, "CCSD_T1_diagnostic": 0.0222, "B3LYP-D4_zero_point_energy_kJ_per_mol": 231.0, "symmetry_number": 1, "searched": {"relaxations by the learned potential": 264, "constitutions ranked by DFT": 16, "forms that DFT began to relax": 8}, "other_forms": [{"form": "[TiF(OH)₃(H₂O)]", "spin": "singlet", "shape": "trigonal bipyramidal", "donors": {"F": 1, "OH": 3, "H₂O": 1}, "free_energy_above_it_with_no_outer_waters_kJ_per_mol": {"ωB97M-V": -4.7, "PBE0-D3(BJ)": -9.8, "r²SCAN-D4": -3.2, "LC-ωPBE-D3(BJ)": -10.2}}, {"form": "[TiF(OH)₃]", "spin": "singlet", "shape": "tetrahedral", "donors": {"F": 1, "OH": 3}, "free_energy_above_it_with_no_outer_waters_kJ_per_mol": {"ωB97M-V": -4.5, "PBE0-D3(BJ)": -14.3, "r²SCAN-D4": -0.4, "LC-ωPBE-D3(BJ)": -15.6}}], "B3LYP-D4_harmonic_wavenumbers_cm⁻¹": "93 100 111 121 134 150 168 181 196 207 221 230 243 253 273 284 356 394 489 513 527 555 568 582 640 668 686 1561 1563 3754 3758 3783 3789 3798 3833 3837", "B3LYP-D4_atoms_Å": "Ti 0.000 0.000 0.000; F -0.182 1.436 -1.188; O -1.101 -0.974 -1.743; O -1.542 0.343 0.926; O 1.219 0.700 1.178; O 1.868 -0.320 -1.434; O 0.251 -1.826 0.341; H 0.799 -2.061 1.106; H 2.172 0.644 0.999; H -1.924 -0.308 1.536; H 1.791 0.156 -2.276; H 2.004 -1.250 -1.675; H -0.840 -1.890 -1.927; H -1.031 -0.501 -2.588", "forms_compared_with_outer_waters": {"about": "Each is from its own search, and as DFT left it. Their free energies are by ωB97M-V and the learned potential's vibrations, and are unsure by about 10 kJ/mol. ", "forms": [{"form": "[TiF(OH)₃(H₂O)₂]", "spin": "singlet", "shape": "octahedral", "donors": {"F": 1, "H₂O": 2, "OH": 3}, "free_energy_kJ_per_mol": 0}, {"form": "[TiF(OH)₃(H₂O)]", "spin": "singlet", "shape": "trigonal bipyramidal", "donors": {"F": 1, "OH": 3, "H₂O": 1}, "free_energy_kJ_per_mol": 1}]}, "its_clusters_with_outer_waters": [{"hydrogen_bonds_given_to_the_outer_waters": 7, "hydrogen_bonds_taken_from_them": 6, "ωB97M-V_charge_on_them_e": 0.08, "B3LYP-D4_bonds_to_the_centre_Å": {"F": [1.89], "OH": [1.797, 1.816, 1.931], "H₂O": [2.343, 2.359]}, "ωB97M-V_chemical_potential_less_that_with_no_outer_waters_kJ_per_mol": 6.7}], "the_first_cluster's_B3LYP-D4_atoms_Å": "Ti 0.000 0.000 0.000; F 0.158 1.836 -0.421; O -1.765 0.284 -1.539; O -1.210 0.073 1.327; O 1.558 -0.105 0.926; O 1.244 -0.114 -1.983; O -0.278 -1.880 -0.346; H 0.235 -2.294 -1.060; H 2.365 0.488 0.879; H -2.191 -0.103 1.265; H 0.717 0.152 -2.773; H 1.579 -1.035 -2.144; H -2.275 -0.554 -1.591; H -1.434 0.481 -2.449; O -0.456 0.981 -3.800; H -0.658 0.935 -4.746; H -0.271 1.934 -3.574; O 3.848 1.237 0.760; H 4.427 0.460 0.944; H 3.860 1.342 -0.220; O 0.566 -3.612 1.619; H 0.178 -2.995 0.949; H 0.258 -4.492 1.357; O 2.919 -2.454 0.589; H 2.428 -1.600 0.696; H 2.320 -3.090 1.036; O -3.849 -0.417 1.028; H -4.017 0.399 0.504; H -3.702 -1.113 0.352; O 2.078 -2.667 -2.006; H 2.725 -3.014 -2.638; H 2.516 -2.683 -1.116; O 5.224 -1.123 1.362; H 5.957 -1.362 0.776; H 4.491 -1.737 1.122; O -2.883 -2.169 -0.921; H -1.922 -2.259 -0.681; H -3.116 -2.952 -1.441; O -3.775 1.901 -0.533; H -4.446 2.037 -1.218; H -3.033 1.440 -0.989; O 0.090 3.353 -2.689; H 1.035 3.580 -2.867; H 0.109 2.889 -1.825; O 3.515 1.424 -1.989; H 4.179 0.938 -2.502; H 2.700 0.861 -2.015; O 2.787 3.834 -3.099; H 3.022 3.828 -4.039; H 3.116 2.971 -2.746"}], "run_times": ["a search by a learned potential (OrbMol-v2, with a cheap continuum), with single points by B3LYP-D4 in C-PCM water in PySCF, 4 runs (2 to 18 atoms): 18 to 167 s each on 8 vCPUs (AMD EPYC).", "relaxation of the likeliest forms by B3LYP-D4 in C-PCM water, in PySCF, 4 runs (14 to 15 atoms): 50 to 324 s each on 8 vCPUs (AMD EPYC, Intel Xeon).", "a search by a learned potential (OrbMol-v2, with a cheap continuum), with single points and forces by B3LYP-D4 in C-PCM water in PySCF, 2 runs (17 to 18 atoms): 146 to 189 s each on 8 vCPUs (AMD EPYC, Intel Xeon).", "relaxation of the likeliest forms by B3LYP-D4 in C-PCM water, in PySCF, 2 runs (2 to 3 atoms): 16 to 17 s each on 4 vCPUs (AMD EPYC).", "vibrations by B3LYP-D4 in C-PCM water, in PySCF, 6 runs (2 to 12 atoms): 5 to 366 s each on 4 vCPUs (AMD EPYC).", "def2-TZVPD single points in PySCF, in four functionals in SMD water, and in ωB97M-V also in C-PCM and a vacuum, 13 runs (2 to 15 atoms): 9 to 541 s each on 4 vCPUs (AMD EPYC, Intel Xeon).", "vibrations by B3LYP-D4 in C-PCM water, in PySCF, 2 runs (14 to 15 atoms): 216 to 217 s each on 16 vCPUs (AMD EPYC, Intel Xeon).", "a search for forms with more bound waters by a learned potential (OrbMol-v2, with a cheap continuum), with single points by B3LYP-D4 in C-PCM water in PySCF, 2 runs (17 to 18 atoms): 42 to 66 s each on 8 vCPUs (AMD EPYC, Intel Xeon).", "a search of outer waters by a learned potential (OrbMol-v2, with a cheap continuum), 13 runs (38 to 51 atoms): 374 to 972 s each on 32 vCPUs (AMD EPYC, Intel Xeon).", "relaxation with outer waters by B3LYP-D4 in C-PCM water, in PySCF, 23 runs (38 to 51 atoms): 313 to 1,223 s each on 16 vCPUs (AMD EPYC, Intel Xeon).", "a search of outer waters by a learned potential (OrbMol-v2, with a cheap continuum), with a closed-shell stand-in for the centre, 10 runs (45 to 51 atoms): 584 to 1,769 s each on 32 vCPUs (AMD EPYC, Intel Xeon).", "def2-TZVPD single points in PySCF, in three functionals in SMD water, 10 runs (45 to 51 atoms): 773 to 1,201 s each on 16 vCPUs (AMD EPYC).", "vibrations with outer waters by B3LYP-D4 in C-PCM water, in PySCF, 9 runs (38 to 51 atoms): 856 to 2,662 s each on 32 vCPUs (AMD EPYC, Intel Xeon).", "def2-TZVPD single points in PySCF, in three functionals in SMD water, 3 runs (38 atoms): 551 to 857 s each on 8 vCPUs (AMD EPYC, Intel Xeon)."]}